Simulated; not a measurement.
{"formula": "Na3USn2S6", "space_group": "C2/m", "property": "magnetic ground state among collinear orders", "method": {"name": "r²SCAN", "program": "dft", "known_error": "On compounds of Ce, Yb and the actinides in our tests, it told rightly whether a magnet has a net moment or is an antiferromagnet in 29 of 41, and gave moments to 30 of 43 that have no magnetic order. Its competing phases and elements may have used any of our builds. Put on one zero, their energies agreed within 0.13 meV per atom in nine of ten, but about one magnetic run in fifty ended in another state."}, "notes": ["The moments are spins alone, and a site's is that within a sphere whose radius is about 0.4 of its atom's shortest bond.", "A label such as S1 counts that element's sites, in the structure's order.", "The values with spin–orbit coupling rest on a further run, with no atom moved and the spins started along c. All the others leave it out. A small change in an actinide's spin doesn't show that the coupling matters little.", "A partly filled 5f shell has several states in r²SCAN, and a calculation can end in one that is up to 0.1 eV per atom above the lowest, with another gap and another ranking of the magnetic orders.", "The moments on uranium are the spins alone, without the orbital moment, which opposes the spin and is usually as large or larger. The real moments on uranium, and their order, may be quite different, or they may vanish.", "r²SCAN puts the filled 5f levels of uranium too high and the empty ones too low, so the real gap may be much wider than r²SCAN's.", "With spin–orbit coupling a gap in r²SCAN is usually too narrow, so it needn't be nearer the real one than the gap without."], "caution": "Some of these results are doubtful; see the notes after them.", "structure": {"cell": {"a": 7.119, "b": 12.343, "c": 6.885, "beta": 110.37}, "sites": [["Na", "2a", 0, 0, 0], ["Na", "4g", 0, 0.3279, 0], ["U", "2d", 0, 0.5, 0.5], ["Sn", "4h", 0, 0.1654, 0.5], ["S", "4i", 0.2672, 0, 0.7255], ["S", "8j", 0.2314, 0.3457, 0.73]], "relaxed_in": "r²SCAN", "starting_structure": "a calculated one from the Alexandria database"}, "values": {"magnetic_order": "antiferromagnetic", "kind_of_order_is_decided_in_this_method": true, "net_moment_μB_per_formula_unit": 0.0, "site_moments_μB": {"U": [1.25, -1.25], "S1": [0.05, -0.05], "S2": [0.05, -0.05]}, "with_spin_orbit": {"sizes_of_spin_moments_μB": {"U": 1.12}}, "without_it_on_the_same_k_points": {"sizes_of_spin_moments_μB": {"U": 1.25}}, "list_of_orders": [{"order": "the ground state's order (spins opposed in none of the U–U pairs at 6.88 Å and 2/3 at 7.12 Å)", "energy_meV_per_magnetic_atom": -2.3}, {"order": "spins opposed in all of the U–U pairs at 6.88 Å and 2/3 at 7.12 Å", "energy_meV_per_magnetic_atom": -2.3}, {"order": "spins opposed in all of the U–U pairs at 6.88 Å and none at 7.12 Å", "energy_meV_per_magnetic_atom": -0.4}, {"order": "parallel spins", "energy_meV_per_magnetic_atom": 0}]}, "ground_state": {"method": "r²SCAN", "program": "dft", "energy_above_hull_meV_per_atom": 26}, "notes_on_the_results": {"notes": ["By their coarse meshes of k-points, the list's energies can be several meV off.", "Spins are parallel out to 6.88 Å, and opposed in 2/3 of the U–U pairs at 7.12 Å and in all at 8.00 Å. The spins form alternating (110) layers, 5.9 Å apart. With its spins parallel, the net moment is 1.00 μB per formula unit, which counts the spin outside the spheres too.", "This is the lowest state found from seven collinear starts. The list's distances and energies, per U, are from rougher runs with fewer k-points, on the structure relaxed from parallel spins. With the full k-points, and relaxed only where that promised a gain, this state lies 2.3 meV per U below parallel spins. Relaxing this order promised next to no gain, so its structure is the one to which the parallel start relaxed. The list leaves out the state without moments, which lies at +664."]}}